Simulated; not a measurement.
{"formula": "SrAl2SnS6", "space_group": "C2/c", "property": "effective masses", "method": {"name": "r²SCAN+rVV10 without spin–orbit coupling or phonons, as the bare bands' conductivity masses, averaged over each edge's carriers at 300 K", "program": "The DFT code and BoltzTraP2 26.3.1", "known_error": "In our tests against HSE06 with spin–orbit coupling, r²SCAN's mean masses were 8% off for the electrons of 12 semiconductors and 13% off for the holes of nine, which were mostly too light."}, "notes": ["A carrier's mass is the harmonic mean over directions.", "The distance to the next band is the least at one k-point, among the states within 0.1 eV of the edge.", "Coordinates of k are in the reciprocal axes of the conventional cell.", "The remaining notes are on the crystal's structure and ground state.", "The gap in r²SCAN+rVV10 is typically 20 to 30% too narrow, by our tests."], "caution": "The crystal's structure or ground state is in some doubt; see the notes after the results.", "values": {"electron_mass_mₑ": 0.36, "electron_masses_by_direction_mₑ": {"along [10−1]": 0.23, "at 23° from the normal to the ab plane": 0.43, "along b": 0.54}, "electron_density_of_states_mass_mₑ": 0.35, "effective_density_of_conduction_states_at_300_K_per_cm3": 5.3e+18, "conduction_bottom_at": "Γ", "distance_to_the_next_conduction_band_eV": 0.88, "hole_mass_mₑ": 2.2, "hole_masses_by_direction_mₑ": {"at 6° from c": 2.0, "along b": 2.2, "at 6° from the normal to the bc plane": 2.4}, "hole_density_of_states_mass_mₑ": 3.1, "effective_density_of_valence_states_at_300_K_per_cm3": 1.4e+20, "valence_top_at": "zone-boundary point k = (1, 0, 0)", "distance_to_the_next_valence_band_eV": 0.0}, "structure": {"cell": {"a": 12.603, "b": 10.926, "c": 6.844, "beta": 107.04}, "sites": [["Sr", "4e", 0, 0.1713, 0.25], ["Al", "8f", 0.2078, 0.0922, 0.7697], ["Sn", "4e", 0, 0.6014, 0.25], ["S", "8f", 0.1039, 0.4078, 0.1369], ["S", "8f", 0.1442, 0.2774, 0.6475], ["S", "8f", 0.134, 0.0401, 0.0136]], "relaxed_in": "r²SCAN+rVV10", "starting_structure": "a calculated one from the Alexandria database"}, "ground_state": {"method": "r²SCAN+rVV10", "program": "dft", "energy_above_hull_meV_per_atom": 64, "magnetic_order": "none"}, "notes_on_the_results": {"notes": ["The remaining notes are on the crystal's structure and ground state.", "The crystal's relaxation moved far from the starting structure."]}, "run_times": {"this_property": ["r²SCAN+rVV10 single point with band energies, 6 runs (20 atoms, 30 k-points): from 11 s (bands at 39 k-points) to 53 s (bands at 320 k-points) on 16 vCPUs (AMD EPYC), summing to 2.7 min.", "BoltzTraP2, band interpolation and Boltzmann transport (20 atoms, 6 bands, 683 irreducible k-points): 14 s on 4 vCPUs (AMD EPYC).", "Together these used 44 vCPU-minutes."]}}